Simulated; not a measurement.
{"formula": "Cu2SiS3", "space_group": "Imm2", "property": "band gap", "method": {"name": "HSE06, without phonons or spin–orbit coupling, but for the values that name the coupling", "program": "dft", "known_error": "In our tests on 80 compounds of Cu or Ag, HSE06 missed the measured gap by 0.35 eV on average, and was usually too narrow."}, "notes": ["HSE06's band edges were sought on its k-mesh, at points where the ground state's bands lie at or near their edges, and where its own levels pointed to a narrower gap. So a place that symmetry doesn't fix is usually taken from those bands, and is only rough.", "Coordinates of k are in the reciprocal axes of the conventional cell."], "values": {"band_gap_eV": 1.15, "gap_type": "indirect, but nearly direct", "valence_top_at": "zone-boundary point k = (0, 1, 0)", "conduction_bottom_at": "near k = (0, 1, 0.2)", "least_direct_gap_eV": 1.17, "least_direct_gap_at": "zone-boundary point k = (0, 1, 0)", "band_gap_with_spin_orbit_eV": 1.15}, "measured": ["Measured on Cu2SiS3 (Cc): band gap 2.56 eV (powder).", "Measured on Cu2SiS3 (phase not stated): band gap 2.56 eV."], "structure": {"cell": {"a": 3.634, "b": 10.918, "c": 5.274}, "sites": [["Cu", "4d", 0, 0.3368, 0], ["Si", "2a", 0, 0, 0.032], ["S", "2b", 0, 0.5, 0.2756], ["S", "4d", 0, 0.1629, 0.242]], "relaxed_in": "r²SCAN", "starting_structure": "a calculated one from the Open Quantum Materials Database"}, "ground_state": {"method": "r²SCAN", "program": "dft", "energy_above_hull_meV_per_atom": 17, "band_gap_eV": 0.41, "magnetic_order": "none"}, "notes_on_the_results": {"notes": ["At their nearest, the two edges' k-points lie 0.24 Å⁻¹ apart.", "Spin–orbit coupling doesn't change the gap in r²SCAN on this structure, and so is taken not to change HSE06's.", "The remaining notes are on the crystal's structure and ground state.", "Another structure of this formula, one from the Materials Project in space group Cc, lies 11 meV per atom below the crystal."]}, "run_times": {"this_property": ["HSE06 single point with band energies (6 atoms, 135 k-points, bands at 3 k-points): 20 s on 16 vCPUs (AMD EPYC).", "r²SCAN+SOC single point with band energies (6 atoms, 135 k-points, with a search for the band edges over many further k-points): 17 s on 16 vCPUs (AMD EPYC).", "Together these used 9.9 vCPU-minutes.", "Of these, the runs added for a study of the band edges with spin–orbit coupling (methods run: r²SCAN+SOC) used 4.5 vCPU-minutes.", "A calculation may also rest on runs that weren't added for it."]}}